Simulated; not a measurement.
{"formula": "Ag2ScAlO4", "space_group": "P-3m1", "property": "band gap under pressure", "method": {"name": "r²SCAN, from cells of slightly less and more volume with the shape and atoms relaxed, at 0 K", "program": "dft", "known_error": "In our tests of r²SCAN on nine mostly stiff crystals without moments, the gap's dE/d ln V was on average 1.0 eV from the measured one and its dE/dP 7 meV per GPa, though a soft crystal's error per GPa can be many times that."}, "notes": ["The remaining notes are on the crystal's structure and ground state.", "r²SCAN puts Cu's and Ag's filled d levels too high, so such a compound's gap is typically 0.8 to 1.5 eV too narrow, and can close."], "structure": {"cell": {"a": 3.038, "c": 12.392}, "sites": [["Ag", "2d", "1/3", "2/3", 0.2564], ["Sc", "1a", 0, 0, 0], ["Al", "1b", 0, 0, 0.5], ["O", "2d", "1/3", "2/3", 0.0883], ["O", "2d", "1/3", "2/3", 0.4262]], "relaxed_in": "r²SCAN", "starting_structure": "a calculated one from the Open Quantum Materials Database"}, "values": {"gap_slope_with_pressure_meV_per_GPa": 11.5, "gap_slope_with_log_volume_eV": -1.68, "least_direct_gap_slope_with_log_volume_eV": -3.8, "hydrostatic_bulk_modulus_GPa": 146}, "ground_state": {"method": "r²SCAN", "program": "dft", "energy_above_hull_meV_per_atom": 67, "band_gap_eV": 2.0, "magnetic_order": "none"}, "notes_on_the_results": {"notes": ["With 2% less and more volume (steps of 0.02 in ln V), and the shape and atoms relaxed, the pressure changes by +3.04 and −2.80 GPa, which is a bulk modulus of 146 GPa. Each 1% of volume changes a by 0.41% and c by 0.19%.", "The r²SCAN gap changes by +33 meV when squeezed and by −35 meV when stretched, so dE/d ln V is −1.68 eV and dE/dP is 11.5 meV per GPa.", "The least direct gap changes by +75 meV when squeezed and by −77 meV when stretched, so its dE/d ln V is −3.80 eV and its dE/dP is 26.0 meV per GPa."]}, "run_times": {"this_property": ["r²SCAN relaxation in a fixed cell, 5 runs (8 atoms, 432 k-points): from 8 s (1 step) to 16 s (4 steps) on 4 vCPUs (AMD EPYC), summing to 61 s.", "r²SCAN single point with band energies, 3 runs (8 atoms, 128 k-points, bands at 51 k-points): 7 s each on 4 vCPUs (AMD EPYC), summing to 21 s.", "Together these used 5.5 vCPU-minutes."]}}